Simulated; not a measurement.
{"formula": "CuSeS", "space_group": "Pmn2_1", "property": "Bader charges", "method": {"name": "r²SCAN, with Bader's analysis of the density", "program": "our DFT code", "known_error": "In our tests on over 100 crystals, our DFT code's and VASP's mean charges of an element differed by 0.01 e in the median, and by about 0.3 e at most, in perchlorates, where our DFT code's match a calculation with all the electrons."}, "notes": ["A Bader charge is not an oxidation state: in a salt it's usually smaller, and in an alloy it also counts how the atoms share the space.", "Our own script averages the atoms' charges, and gives any maximum of the density on a bond between two like atoms of a non-metal or metalloid to those atoms.", "Electrons between the atoms, as in an electride, count as an atom's unless the density has a maximum there."], "structure": {"cell": {"a": 3.662, "b": 6.047, "c": 4.862}, "sites": [["Cu", "2a", 0, 0.2276, 0], ["Se", "2a", 0, 0.6411, 0.1686], ["S", "2a", 0, 0.8604, 0.8099]], "relaxed_in": "r²SCAN", "starting_structure": "a calculated one from the Open Quantum Materials Database"}, "values": {"mean_charges_e": {"Cu": 0.61, "Se": -0.12, "S": -0.49}, "mean_basin_volumes_Å3": {"Cu": 11.5, "Se": 22.1, "S": 20.2}}, "ground_state": {"method": "r²SCAN", "program": "our DFT code", "energy_above_hull_meV_per_atom": 49, "magnetic_order": "none"}, "run_times": {"this_property": ["Our DFT code, r²SCAN single point with Bader charges (6 atoms, 840 k-points): 40 s on 4 vCPUs (AMD EPYC)."]}}